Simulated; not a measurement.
{"formula": "Ag2PbSnCl6", "space_group": "R3", "property": "refractive index and optical absorption", "method": {"name": "r²SCAN with spin–orbit coupling, by independent particles, with the shift that would give HSE06's gap without the coupling, and without excitons, local fields or phonons", "program": "dft", "known_error": "In our tests it missed 15 measured gaps of compounds of Tl, Pb or Bi by 0.4 eV on average, mostly too low, and eight refractive indices were 4% too high."}, "notes": ["Each transition is smeared by 0.1 eV, which limits how well an onset is placed.", "If this is a halide perovskite, its gap with the coupling is far too narrow: in our tests by 0.5 eV with germanium, and in static cubic cells by 1.1 to 2.1 with tin and 1.5 with lead.", "The remaining notes are on the crystal's structure and ground state.", "r²SCAN+rVV10 puts Cu's and Ag's filled d levels too high, so such a compound's gap is typically 1 to 2 eV too narrow, and can close.", "With spin–orbit coupling a gap in r²SCAN+rVV10 is usually too narrow, so it needn't be nearer the real one than the gap without."], "values": {"refractive_index_at_long_wavelengths": 2.05, "electronic_permittivity": 4.22, "refractive_index_at_589_nm": 2.13, "refractive_index_at_589_nm_by_polarisation": {"across c": 2.16, "along c": 2.08}, "birefringence_at_long_wavelengths": 0.067, "birefringence_at_589_nm": 0.081, "abbe_number": 18, "onset_of_direct_absorption_at_1_per_μm_eV": 3.62, "onset_above_band_gap_eV": 0.05, "onset_of_direct_absorption_at_10_per_μm_eV": 3.91, "direct_absorption_at_589_nm_per_μm": 0, "efficiency_of_an_ideal_solar_cell_0.5_μm_thick_by_direct_absorption_percent": 0.7}, "structure": {"cell": {"a": 7.276, "c": 17.503}, "sites": [["Ag", "3a", 0, 0, 0], ["Ag", "3a", 0, 0, 0.4956], ["Pb", "3a", 0, 0, 0.2176], ["Sn", "3a", 0, 0, 0.7142], ["Cl", "9b", 0.0288, 0.3943, 0.7775], ["Cl", "9b", 0.031, 0.7322, 0.6133]], "relaxed_in": "r²SCAN+rVV10", "starting_structure": "a calculated one from the Alexandria database"}, "ground_state": {"method": "r²SCAN+rVV10", "program": "dft", "energy_above_hull_meV_per_atom": 47, "magnetic_order": "none"}, "notes_on_the_results": {"notes": ["Every transition is moved up by 0.86 eV, which without the coupling would make the least direct gap 4.27 eV, as in HSE06. The coupling narrows r²SCAN's least direct gap by 0.65 eV, to 2.76 eV, which the shift makes 3.62 eV. It narrows r²SCAN's band gap by 0.69 eV, and the same change turns the 4.26 eV in HSE06 into 3.57 eV.", "The polarisations' onsets lie close together: their spread, from where one reaches 1 per μm to where all do, is 0.06 eV.", "Up to 11 eV, the mean ε₂, smoothed by 0.1 eV, has peaks of 1.8 at 4.1 eV, 5.1 at 6.3 eV and 4.4 at 8.7 eV.", "Without the coupling, by the same functional and shift, absorption would reach 1 per μm at 4.27 eV, which is 0.01 eV above its band gap of 4.26 eV; the index at 589 nm would be 2.10; the Abbe number would be 20.7; a film's efficiency would be 0.0%."]}, "run_times": {"this_property": ["r²SCAN single point, 2 runs (10 atoms): 9 s (50 k-points) and 23 s (162 k-points) on 4 vCPUs (Intel Xeon).", "r²SCAN single point with band energies, 4 runs (10 atoms, 50 k-points): from 15 s (bands at 15 k-points) to 48 s (bands at 62 k-points) on 4 vCPUs (Intel Xeon), summing to 1.9 min.", "HSE06 single point with band energies (10 atoms, 3×3×3 k-mesh, bands at 5 k-points): 43 s on 16 vCPUs (Intel Xeon).", "r²SCAN+SOC single point with band energies (10 atoms, 50 k-points, with a search for the band edges over many further k-points): 15 s on 16 vCPUs (Intel Xeon).", "r²SCAN+SOC single point with independent-particle optics (10 atoms, 4×4×4 k-mesh, 12×12×12 k-mesh for the optics, 206 bands): 9.6 min on 16 vCPUs (Intel Xeon).", "r²SCAN single point with independent-particle optics (10 atoms, 4×4×4 k-mesh, 12×12×12 k-mesh for the optics, 103 bands): 94 s on 16 vCPUs (Intel Xeon).", "r²SCAN single point with independent-particle optics (10 atoms, 4×4×4 k-mesh, 103 bands, k·p interpolation between the k-points): 80 s on 4 vCPUs (Intel Xeon).", "Together these used 3.5 vCPU-hours."]}}